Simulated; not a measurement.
{"step": "CH3NHCHC* → CH2NHCHC* + H*", "face": "Ni(111)", "about": "Part of a network of reactions for the thermal atomic layer deposition of Ni on itself. The slab was cut from the crystal at rev-vdW-DF2's lattice (a = 3.497 Å), and is 6.1 Å thick, with its lowest 50% of atoms held. It's a magnet in rev-vdW-DF2, with up to 0.7 μB on an atom, and the learned potentials that proposed its structures take no spin. In rev-vdW-DF2's tests of this slab with Cl, CO and an adatom, a finer k-mesh than the energies' moved an energy of adsorption by up to 0.01 eV (0.8%), a wider cell (where the site was the same) by 0.007 eV (0.4%), and more held layers by 0.01 eV (0.6%), where the percentages are of those energies' mean size. r²SCAN+rVV10 makes the clean slab a stronger magnet than rev-vdW-DF2 does (0.81 μB an atom against 0.65), and can stand apart on it: counted from CH₄ and H₂, it puts a C atom 0.48 eV higher, against at most 0.13 on the pure metals without spin.", "method": "Plane-wave PAW DFT in our DFT code. rev-vdW-DF2 made the structures and vibrations, from starts that learned potentials proposed, and r²SCAN+rVV10, optB88-vdW and RPBE are single points on those structures. optB88-vdW is close kin to rev-vdW-DF2, so their agreement shows little, and RPBE has no dispersion, so it binds large fragments too weakly. A star marks what is adsorbed. Each fragment is alone in its cell on a clean face, where a film that grows is crowded and rough. Energies are electronic, with no zero-point energy unless they say so. The slab is Ni64, with its lowest 32 atoms held, in a cell of 0.85 nm² by 22.5 Å, with a dipole correction. Its k-mesh is 2×2 shifted for structures and 3×3 shifted for energies, which are extrapolated from a Gaussian smearing of 0.2 eV. Each energy had a search for lower electronic states. rev-vdW-DF2's also tested for a magnet, and the other methods have spin only where it found one. Wavenumbers are with the slab held still, so by the reduced mass the stretch of a bond to one of its atoms is too low, by up to about half where that atom is much the lighter. Reactants and products are each at their lowest found, and apart, from runs that aren't among those timed here. Atoms count as bonded within 1.22 times the sum of their covalent radii plus 0.1 Å, and hollows of different stacking aren't told apart.", "search": "The learned potential PET-MAD began 18 scans and 40 guesses with the bonds half made, and refined the lowest, which it also tried at 24 other places. Another learned potential climbed from 32 copies of the lowest tops. DFT tried 3 of the lowest paths, and a lower one may exist. Moves between sites and conformers are taken to be faster than the step. One calculator jumped between all these structures, which is the likely cause of any warning on its trajectory's energy.", "known_errors": ["Against 15 barriers of small molecules on Ru, Rh, Ir and NiAl, derived from measurements (three are those of functionals that match molecular beams, one of them RPBE), the mean absolute error was 0.41 eV (46% of the mean size) in rev-vdW-DF2, 0.50 (55%) in r²SCAN+rVV10, 0.35 (39%) in optB88-vdW and 0.16 (18%) in RPBE. On average rev-vdW-DF2 put the 7 from the gas 0.56 eV (77%) too low, the 5 splittings on the surface 0.29 eV (31%) too low and the 3 recombinations 0.28 eV (22%) too high. In rev-vdW-DF2, 29 differences between them of over 0.2 eV (0.87 on average) were 58% off, and 86% had the right sign. So rev-vdW-DF2 missed our pass mark (0.2 eV and 25%, with differences under 50% off and 85% right in sign). RPBE met it. Trends between faces are barely tested. No measured case had a halogen, a precursor or a large ligand, or was on Mo or a silicide.", "A random 162 steps were searched again on PET-MAD alone, about three times as hard and from another seed. In rev-vdW-DF2 its top was over 0.1 eV lower (about 14% of a typical barrier) in 24, and that much higher in 11. Only 10 of the lower ones were converged saddles that lead to the products, and those were at most 0.5 eV lower.", "As a test of the program alone, VASP made r²SCAN+rVV10 single points on the same structures for 1099 steps of smaller fragments without spin. Its barriers differed from our DFT code's by a mean 0.004 eV (0.6% of their mean size), and by at most 0.03."], "outcome": "The top is a saddle that was converged on DFT's forces, with a negative curvature along its mode. DFT relaxations from its two sides gave the structures before and after it. Those could stop at 0.05 eV/Å, so either may be a shelf and no true minimum.", "top_above_the_reactants_eV": {"rev-vdW-DF2": 0.76, "r²SCAN+rVV10": 0.97, "optB88-vdW": 0.83, "RPBE": 0.82, "range": "0.21 eV, 25% of their mean size (0.21 eV without RPBE)"}, "reaction_energy_eV": {"rev-vdW-DF2": 0.15, "r²SCAN+rVV10": 0.37, "optB88-vdW": 0.19, "RPBE": 0.25, "range": "0.22 eV, 92% of their mean size (0.22 eV without RPBE)", "signs": "agree"}, "rates": {"about": "By transition-state theory, at kT/h over the highest in free energy of the top and the two sides, with no tunnelling, diffusion or count of equivalent paths. Where two fragments meet, a constant is per site, and is to be multiplied by both coverages. The adsorbate's atoms vibrate harmonically on a rigid slab, with imaginary modes and those under 50 cm⁻¹ raised to that, which understates the entropy of what is loosely bound.", "°C": [200, 300, 400], "forward": {"rev-vdW-DF2_zero_point_change_to_the_top_eV": -0.19, "rev-vdW-DF2_prefactor_over_the_top_at_300_°C_per_s": "1.2e+13", "log10_rate_constant_per_s": {"rev-vdW-DF2": [6.9, 8.0, 8.9], "r²SCAN+rVV10": [4.7, 6.2, 7.3], "optB88-vdW": [6.2, 7.4, 8.4], "RPBE": [6.2, 7.5, 8.4], "range": [2.2, 1.8, 1.6], "range_without_RPBE": [2.2, 1.8, 1.6]}}, "backward": {"rev-vdW-DF2_zero_point_change_to_the_top_eV": -0.04, "rev-vdW-DF2_prefactor_over_the_top_at_300_°C_per_s": "1.0e+13", "log10_rate_constant_per_s": {"rev-vdW-DF2": [6.9, 8.0, 8.8], "r²SCAN+rVV10": [7.0, 8.1, 8.9], "optB88-vdW": [6.6, 7.7, 8.6], "RPBE": [7.2, 8.3, 9.0], "range": [0.6, 0.6, 0.4], "range_without_RPBE": [0.4, 0.4, 0.3]}}}, "in_rev-vdW-DF2": {"apart": {"CH3NHCHC*": "C to 3 Ni; C to 1 Ni; N to 1 Ni", "CH2NHCHC*": "C to 3 Ni; C to 1 Ni", "H*": "H to 3 Ni"}, "along_the_path": {"before": {"eV_against_the_top_on_the_structures_mesh": -0.7, "parting_C6–H7_Å": 1.11, "bonded": "C to 3 Ni"}, "top": {"eV_against_the_top_on_the_structures_mesh": 0.0, "parting_C6–H7_Å": 1.58, "bonded": "C to 3 Ni; C to 1 Ni; H to 1 Ni"}, "after": {"eV_against_the_top_on_the_structures_mesh": -0.51, "parting_C6–H7_Å": 2.53, "bonded": "C to 3 Ni; C to 1 Ni; H to 3 Ni"}}, "at_the_top": {"bonds_to_the_slab_Å": {"C1–Ni(s)": [1.83, 1.87, 1.89], "C6–Ni(s)": [2.2], "H7–Ni(s)": [1.59]}, "own_bonds_Å": {"C1–C2": 1.4, "C2–H3": 1.09, "C2–N4": 1.37, "N4–H5": 1.02, "N4–C6": 1.4, "C6–H8": 1.09, "C6–H9": 1.1}, "bader_charge_e": -0.39, "bader_charges_e": {"C1": -0.44, "C2": 0.38, "H3": 0.07, "N4": -1.1, "H5": 0.4, "C6": 0.27, "H7": -0.09, "H8": 0.05, "H9": 0.08}, "work_function_eV": {"clean": 5.33, "with_it": 4.04}, "d_band_centre_of_the_bonded_atoms_when_clean_eV": -1.46, "moment_of_the_cell_μB": {"clean": 41.45, "with_it": 39.5}, "largest_move_of_a_slab_atom_Å": 0.15, "wavenumbers_cm-1": "929i 88 150 167 260 335 349 442 456 525 603 612 752 793 970 1024 1150 1179 1271 1377 1429 1487 1526 2912 3058 3069 3470", "structure_Å": "C1 0.00 0.00 1.21; C2 0.77 -0.40 2.30; H3 1.39 0.33 2.83; N4 0.74 -1.64 2.90; H5 1.51 -1.82 3.53; C6 0.11 -2.76 2.35; H7 1.06 -3.31 1.21; H8 0.28 -3.66 2.95; H9 -0.96 -2.61 2.14; Ni(s) -1.28 -0.64 0.06; Ni(s) 1.32 -0.61 0.01; Ni(s) -0.01 1.51 0.11; Ni(s) -0.01 -2.80 0.15"}}, "run_times": ["a search for a fragment's poses with the learned potential PET-MAD (73 atoms): 373 s on 16 vCPUs (Intel Xeon).", "a search for a step's saddles with the learned potential PET-MAD (73 atoms): 1,179 s on 16 vCPUs (Intel Xeon).", "rev-vdW-DF2 search for a saddle and its ends in our DFT code, with the learned potential PET-MAD choosing the steps, 2 runs (73 atoms): 714 to 1,690 s each on 16 vCPUs (AMD EPYC, Intel Xeon).", "rev-vdW-DF2 relaxation of a slab in our DFT code (64 atoms): 78 s on 16 vCPUs (AMD EPYC).", "rev-vdW-DF2 single point on a slab in our DFT code, with a search for lower electronic states, 3 runs (64 to 73 atoms): 145 to 374 s each on 16 vCPUs (AMD EPYC, Intel Xeon).", "r²SCAN+rVV10 single point on a slab in our DFT code, with a search for lower electronic states, 2 runs (64 to 73 atoms): 550 to 824 s each on 16 vCPUs (Intel Xeon).", "optB88-vdW single point on a slab in our DFT code, with a search for lower electronic states, 2 runs (64 to 73 atoms): 158 to 180 s each on 16 vCPUs (AMD EPYC).", "RPBE single point on a slab in our DFT code, with a search for lower electronic states, 2 runs (64 to 73 atoms): 185 to 316 s each on 16 vCPUs (Intel Xeon).", "searches for saddles and their ends with a learned potential, and not DFT (73 atoms): 21 s on one shared H100.", "rev-vdW-DF2 force constants of an adsorbate by finite differences in our DFT code, 2 runs (73 atoms): 491 to 746 s each on 16 vCPUs (AMD EPYC)."]}